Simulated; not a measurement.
{"formula": "AgGaSiSe4", "space_group": "I-4", "property": "point defect", "of": {"defect": "Se vacancy"}, "method": {"name": "r²SCAN+rVV10 supercell at one k-point, searched from several starting structures in PBEsol, corrected for its size, and set against HSE06's band edges", "program": "VASP 6.6.1, with our DFT code for the band edges and the permittivity, and pydefect 0.10.1 for the correction", "known_error": "Seven anion vacancies' levels were 0.6 eV from measured ones on average; formation energies were 0.5 eV off for Schottky and Frenkel pairs, nearly all in halides, and a like calculation of neutral oxygen vacancies was 0.8 eV off."}, "notes": ["Charges from +2 to −2 were calculated, in a supercell of 56 atoms whose images lie 11.5 Å apart. There, at one mean-value k-point, away from Γ, VASP relaxed 14 defect structures with PBEsol, and then, with r²SCAN+rVV10, the best at each charge that the defect held. A relaxation stops, often at its first step in the second functional, once it is predicted to gain under 4 meV more in the first or 8 meV in the second, and that gain is counted. One that runs out of steps may have up to 50 meV left. The size correction (after Kumagai and Oba) uses a static permittivity of 9.3 to 10.0 by axis.", "The remaining notes are on the crystal's structure and ground state.", "r²SCAN+rVV10 puts Cu's and Ag's filled d levels too high, so such a compound's gap is typically 0.6 to 1.1 eV too narrow, and can close."], "caution": "Some of these results are doubtful; see the notes after them.", "structure": {"cell": {"a": 5.749, "c": 10.253}, "sites": [["Ag", "2a", 0, 0, 0], ["Ga", "2c", 0, 0.5, 0.25], ["Si", "2b", 0, 0, 0.5], ["Se", "8g", 0.2146, 0.2336, 0.6346]], "relaxed_in": "r²SCAN+rVV10", "starting_structure": "a guess, made by putting other elements into a structure that a learned potential had relaxed, and scaling its cell"}, "values": {"host_band_gap_eV": 2.64, "stable_charges": [2, 0, -1, -2], "transition_levels": [{"charges": "+2/0", "above_valence_band_eV": 0.41, "below_conduction_band_eV": 2.23}, {"charges": "0/-1", "above_valence_band_eV": 1.49, "below_conduction_band_eV": 1.16}, {"charges": "-1/-2", "above_valence_band_eV": 1.99, "below_conduction_band_eV": 0.65}], "formation_energy_with_fermi_level_at_valence_band_top_eV": {"+2": 0.66, "+1": 1.7, "0": 1.49, "-1": 2.97, "-2": 4.96}, "formation_energy_with_fermi_level_in_mid_gap_eV": 1.49, "growth_for_these_energies": {"favours_the_defect": "most", "chemical_potentials_from_elements_at_0_K_eV": {"Se": -0.76}, "in_equilibrium_with": ["elemental Ag", "elemental Si", "solid Ga₂Se₃ from the Materials Project"]}, "opposite_growth": {"chemical_potentials_from_elements_at_0_K_eV": {"Se": 0.0}, "in_equilibrium_with": ["elemental Se"], "adds_to_formation_energy_eV": 0.76}, "unpaired_electrons": {"+2": 0, "0": 0, "-1": 1, "-2": 0}, "capture_of_a_carrier": {"charge_before": -1, "captures": "hole", "zero_phonon_line_eV": 1.49, "relaxation_energy_eV": 0.25, "mean_phonon_energy_meV": 25, "huang_rhys_factor": 10.0, "classical_barrier_to_nonradiative_capture_eV": 1.54, "emission_peak_if_radiative_eV": 1.24, "emission_width_at_300_K_eV": 0.28}}, "ground_state": {"method": "r²SCAN+rVV10", "program": "our DFT code", "energy_above_hull_meV_per_atom": 0, "magnetic_order": "none"}, "notes_on_the_results": {"notes": ["Aligned by the mean electrostatic potential, HSE06's valence-band top lies 0.38 eV below r²SCAN+rVV10's, and its conduction-band bottom 0.24 eV above r²SCAN+rVV10's, whose gap is 2.02 eV with the supercell's settings. Unless it is said below, a deep level stays put while those edges move, so its depth changes by that edge's shift.", "The level (+2/0) takes more than one electron at once (negative U), and there the charge +1 lies 0.63 eV higher.", "At a charge of +2, one Ga atom nearby moves 1.0 Å away from the site, and then has 3 Se at 2.37 Å and 1 Ag at 2.73 Å. At a charge of 0, one Ag atom nearby moves 1.6 Å towards the site, and then has 1 Si at 2.50 Å, 1 Ga at 2.63 Å and 2 Se at 2.84 to 3.03 Å. At a charge of −1, with one unpaired electron and 63% of the atoms' spin on one Ga, one Ag, one Si and one Se, one Ag atom nearby moves 1.6 Å towards the site, and then has 1 Si at 2.48 Å, 1 Ga at 2.58 Å and 1 Se at 2.80 Å. At a charge of −2, one Ag atom nearby moves 1.6 Å towards the site, and then has 1 Si at 2.45 Å, 1 Ga at 2.55 Å and 1 Se at 2.78 Å.", "At a charge of −1 the defect can capture a hole from the valence-band top, which frees 1.49 eV. The atoms then move, by 3.7 amu^½ Å in mass-weighted distance, and give 0.25 eV to phonons, so the emission peaks at 1.24 eV. Of that relaxation, 0.06 eV is the correction for the cell's size, mostly for the ions' polarisation beyond it. The motion and its forces are only those within the cell. By the forces that set off that motion, the phonons' mean energy is 25 meV, and so the Huang–Rhys factor is 10. That makes the band 0.19 eV wide at half its height in the cold, and 0.28 eV at 300 K. The two states' parabolas cross 1.5 eV up, which is the classical barrier to capture without light. Any error in HSE06's gap passes into these energies. Stiff modes rule the phonons' mean energy, so the Huang–Rhys factor is a lower bound. In our tests in GaN, this method's emission peaks were 0.15 to 0.9 eV too low.", "With the Fermi level less than 0.16 eV below the conduction-band bottom its energy is below zero, so it would form until it had pushed the Fermi level back.", "Only the nearest neighbours are listed, so longer bonds may be left out. HSE06 often makes so wide a gap too narrow, by a few tenths of an eV or, in the widest, by over 2 eV, so levels may lie further from one edge or both than is given, and one just inside the true gap may be missed. The edges' error also passes into the formation energies of charged states, and of those with a shallow or localised carrier."]}, "run_times": {"this_property": ["Our DFT code, r²SCAN single point, 2 runs (7 atoms): 9 s (4×4×4 k-mesh) and 13 s (245 k-points) on 4 vCPUs (AMD EPYC).", "Our DFT code, r²SCAN single point with band energies, 2 runs (7 atoms, 4×4×4 k-mesh): 8 s (bands at 13 k-points) and 14 s (bands at 63 k-points) on 4 vCPUs (AMD EPYC).", "Our DFT code, HSE06 single point with band energies (7 atoms, 4×4×4 k-mesh, bands at 3 k-points): 2.2 min on 16 vCPUs (Intel Xeon).", "Our DFT code, r²SCAN single point with band energies (7 atoms, 5×5×5 k-mesh, bands at 4 k-points): 14 s on 4 vCPUs (Intel Xeon).", "Our DFT code, r²SCAN DFPT Γ-point phonons, permittivity and Born charges with their ground state (7 atoms, 5×5×5 k-mesh, further k-points of its own for the field's response): 51 s on 16 vCPUs (Intel Xeon).", "pydefect, finite-size charge corrections, 16 runs: 2 to 3 s each on 4 vCPUs (AMD EPYC), summing to 39 s.", "Its runs, timed or not, include those on the perfect crystal, and any on an element, but not those behind its hull of competing phases."]}}